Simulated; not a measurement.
{"formula": "Ba2SmInTe5", "space_group": "Cmc2_1", "property": "relaxed structure and ground state", "method": {"name": "revPBE", "program": "our DFT code", "in_general": "The crystal is relaxed with density functional theory in our DFT code, a plane-wave PAW code, using revPBE, a GGA functional, with spin. DFT starts from a learned potential's guess (PET-MAD or PET-OMat) where that lies near the starting structure, and from the starting structure too where the guess goes far. A few collinear magnetic orders are tried wherever a moment survives, and the relaxation keeps the starting symmetry unless such an order lowers it. All this is at 0 K, for perfectly ordered crystals, without zero-point energy, spin–orbit coupling, a Hubbard U or long-range dispersion forces.", "caveats": ["Sm's empty 4f level may really lie below the conduction band, and narrow the gap.", "Holding 4f in the core can leave false steps in formation energy against La and Lu, which keep it in the valence. We haven't measured them in revPBE. A frozen 4f shell overstates the lanthanides' contraction. In our r²SCAN tests against measured cells, insulators' volumes were typically 2% too large with Pr or Nd and 1 to 2% too small with Dy to Tm, against 0.5% too large with Y, La or Lu.", "Spin–orbit coupling, which is left out, may narrow this gap. In our tests on 257 tellurides, pooled over methods from PBE and r²SCAN to hybrids and G₀W₀, it took 0.2 eV off the gap in the median, and up to 0.6.", "Our PAW files hold the 4f electrons of Sm in the core, as those of a trivalent ion, so its 4f moments and levels are left out unless a method treats that shell by name."]}, "notes": ["Sm is calculated as trivalent, with its 4f electrons held in the core, so their moment and levels are left out. Its PAW file is pslibrary's, regenerated by Quantum ESPRESSO 7.5's atomic code with an added f projector that was set by agreement with VASP."], "structure": {"cell": {"a": 4.643, "b": 21.02, "c": 14.48}, "sites": [["Ba", "4a", 0, 0.1202, 0], ["Ba", "4a", 0, 0.1276, 0.3645], ["Sm", "4a", 0, 0.2093, 0.6614], ["In", "4a", 0, 0.4405, 0.2461], ["Te", "4a", 0, 0.0508, 0.6292], ["Te", "4a", 0, 0.2918, 0.0155], ["Te", "4a", 0, 0.3104, 0.3161], ["Te", "4a", 0, 0.355, 0.6795], ["Te", "4a", 0, 0.498, 0.9163]], "relaxed_in": "revPBE", "starting_structure": "a measured one from the Crystallography Open Database", "before_relaxation": {"space_group": "Cmc2_1", "cell": {"a": 4.535, "b": 20.151, "c": 14.086}, "sites": [["Ba", "4a", 0, 0.1184, 0], ["Ba", "4a", 0, 0.1293, 0.3657], ["Sm", "4a", 0, 0.2089, 0.6646], ["In", "4a", 0, 0.444, 0.2475], ["Te", "4a", 0, 0.0476, 0.631], ["Te", "4a", 0, 0.2924, 0.0178], ["Te", "4a", 0, 0.3107, 0.3205], ["Te", "4a", 0, 0.3584, 0.6809], ["Te", "4a", 0, 0.496, 0.9199]]}}, "values": {"volume_Å3_per_atom": 39.25, "density_g_per_cm3": 5.54, "formation_energy_eV_per_atom": -1.332, "band_gap_eV": 0.77, "least_direct_gap_eV": 0.77, "magnetic_order_without_4f_moments": "none"}, "measured": ["Measured at 153 K: a = 4.535 Å, b = 20.151 Å and c = 14.086 Å (Yin et al., Inorganic Chemistry, 2012; COD 4330902). The relaxed volume is 9.8% larger. In the measured cell, the relaxed fractional coordinates put every atom within 0.08 Å of its measured place."], "notes_on_the_results": {"notes": ["Relaxed Ba₂SmInTe₅: space group Cmc2_1, 18 atoms in the primitive cell, 39.25 Å³ per atom, 5.54 g/cm³", "Neighbours: Ba1 and Ba2 have 8 Te at 3.52 to 4.16 Å. Sm has 6 Te at 3.07 to 3.36 Å [SmTe₆ octahedron, angles 84 to 95°]. In has 4 Te (1 at 2.78, 2 at 2.88 and 1 at 2.92 Å) [InTe₄, with angles of 97, 105, 107 and 119°]. Te1 has 2 In at 2.88 Å (107° apart), 1 Sm at 3.36 Å and 2 Ba at 4.05 and 4.16 Å. Te2 has 2 Sm at 3.14 Å (95° apart) and 3 Ba at 3.61 Å. Te3 has 1 In at 2.92 Å, 2 Sm at 3.25 Å and 3 Ba (2 at 3.82 and 1 at 3.90 Å). Te4 has 1 Sm at 3.07 Å and 4 Ba (2 at 3.52 and 2 at 3.56 Å). Te5 has 1 In at 2.78 Å and 4 Ba (2 at 3.59 and 2 at 3.67 Å).", "Formation energy: −1.332 eV per atom, from bcc Ba (space group Im-3m), rhombohedral Sm (space group R-3m), tetragonal In (space group I4/mmm) and trigonal Te (space group P3_121).", "Holding 4f in the core can leave false steps in formation energy against La and Lu, which keep it in the valence. We haven't measured them in revPBE. A frozen 4f shell overstates the lanthanides' contraction. In our r²SCAN tests against measured cells, insulators' volumes were typically 2% too large with Pr or Nd and 1 to 2% too small with Dy to Tm, against 0.5% too large with Y, La or Lu. Sm's empty 4f level may really lie below the conduction band, and narrow the gap.", "Magnetism: no moments survive from a start with parallel spins. Sm's 4f moment is left out, since its 4f electrons are held in the core.", "Band gap (revPBE): 0.77 eV, direct, at Γ. Spin–orbit coupling, which is left out, may narrow this gap. In our tests on 257 tellurides, pooled over methods from PBE and r²SCAN to hybrids and G₀W₀, it took 0.2 eV off the gap in the median, and up to 0.6."]}, "run_times": {"this_calculation": ["The learned potential PET-OMat, first guess at the structure, which DFT may not use (18 atoms): 9 s on 4 vCPUs (AMD EPYC).", "Our DFT code, revPBE single point, 2 runs (18 atoms): 95 s (20 k-points, spin-polarised) and 96 s (80 k-points) on 4 vCPUs (AMD EPYC).", "Our DFT code, revPBE relaxation, 2 runs (18 atoms): 29 s (81 k-points, 2 steps) and 1.9 min (40 k-points, 10 steps) on 16 vCPUs (AMD EPYC).", "Our DFT code, revPBE single point with band energies (18 atoms, 40 k-points, bands at 66 k-points): 66 s on 16 vCPUs (AMD EPYC).", "Our DFT code, revPBE single point with band energies (18 atoms, 40 k-points, bands at 16 k-points): 1.9 min on 4 vCPUs (AMD EPYC).", "Together these used 77 vCPU-minutes."]}}